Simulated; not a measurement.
{"film": "amorphous In–Ga–Zn oxide (In:Ga:Zn = 1:4:1)", "defect": "one added H", "method": "Plane-wave PAW DFT in VASP 6.6.1, with the potentials In_d, Ga_d_GW, Zn, O and H, at 450 eV, in a periodic amorphous cell of about 72 metal atoms, made self-consistent at the one k-point (¼, ¼, ¼). Each run begins with a rough one in PBEsol, which in a charged cell gives a BRMIX warning, as it starts from neutral atoms. Every run is a single point at a structure that r²SCAN relaxed in our DFT code, in a cell that a learned potential had quenched. A defect's structure is a minimum from a search about one site. It needn't be the lowest there, nor its charge the stable one. The cell has one defect for about 100 O, and a uniform background cancels any charge. Its O are matched to the perfect film's by the least movement, which also names any vacant site, and a distance from the defect is from the nearest of that site and its H. r²SCAN and LAK are meta-GGAs, and HSE06 is a screened hybrid. A quadrupole coupling, as NMR sees it, is C_Q = eQV_zz/h, where V_zz is the largest principal value in size of the electric field gradient at the nucleus, with the atoms at rest and no spin. η is that tensor's asymmetry, from 0 to 1, and near 1 the sign of C_Q means little. Q is 2.85783 for ²H, −25.58 for ¹⁷O, 772 for ¹¹⁵In, 107 for ⁷¹Ga and 122 for ⁶⁷Zn, in mb (Pyykkö, Mol. Phys. 116, 1328, 2018), the last good to 8%. The cores are frozen, so their polarisation is left out. The atoms described are any H, any hydroxyl's O, the nearest metal to any H on metal and, where electrons are trapped, the nearby metal or pair of metals whose spheres gain most s electrons in r²SCAN. Beside an H, those must also match the metals that hold the electrons in our DFT code. If that leaves no O or no metal, the most changed one is added, which is that within 4 Å whose 1s level the defect moves most, up or down. In, Ga and Zn count as bonded to O within 2.65, 2.35 and 2.5 Å, and to H within 2.45, 2.2 and 2.25, and H to O within 1.3.", "film's_making": "The film is modelled by 8 cubic, periodic and stoichiometric cells of 174 atoms, with no surface and no hydrogen of their own. A learned potential cooled each from a melt, at 10 K/ps from 1,900 to 700 K, at no pressure. r²SCAN relaxed the cells to zero pressure, though a cube keeps a shear stress of about 1 GPa, and aged them: it put a vacancy (neutral, and +2) or a proton at each O, or a hydride beside each metal atom, relaxed, undid that and relaxed again, and kept any form that was over 0.04 eV lower with no O–O or metal–metal bond. A wider search can still find lower ones. A sputtered or ALD film isn't made so, and its structure may differ.", "known_errors": "Against PySCF's r²SCAN with all electrons in 11 small molecules, the gradients at In, Ga and Zn were on average 10 to 12% too small with the usual potentials, and 2 to 4% with semicore ones, which free the next s and p shells. With either they were about 4% too small at O, and 3% too large at H. In four cells of amorphous InGaZnO₄, semicore potentials raised In's by 10%, Ga's by 9% and Zn's by 4%. No value here is corrected for that. In five defects' cells with the usual potentials, a cutoff of 600 eV or four k-points moved an element's in r²SCAN by under 1% on average. No larger cell was tried, and no second code has repeated a film.", "lab_check": "Against seven measured couplings of Zn, Ga and O in crystalline oxides and hydroxides, r²SCAN's median miss was 20%, which misses our bar of 15%, LAK's 20% and HSE06's 18%. r²SCAN's were 20 to 26% too small at three Ga, 43% at the one Zn, and up to 17% too large at three O. With semicore potentials, which we tried afterwards, its median miss was 18%. We found none at In or H, or in a film.", "series": "Quadrupole couplings: added H atoms in amorphous In–Ga–Zn oxide (In:Ga:Zn = 1:4:1)", "cell": {"name": "cell 6, site 126", "atoms_with_no_defect": "In12 Ga48 Zn12 O102", "side_Å": 13.08, "film's_density_g/cm³": 5.53}, "charge": "+1", "hydrogen_is": "a hydroxyl", "atoms_within_4_Å_of_the_defect_or_described_below,_by_their_numbers_in_this_cell,_xyz_in_Å": "H 174: 0.00 0.00 0.00; O 118: 0.27 -0.49 -0.83; O 100: -0.16 0.58 1.58; Ga 31: 1.37 -1.78 -0.03; Zn 68: -2.07 0.37 1.17; O 126: -2.38 -0.87 -0.40; Ga 22: -1.34 -1.53 -1.81; O 173: 0.87 2.31 -1.20; In 8: 0.02 2.66 0.74; In 9: 0.54 0.94 -2.65; O 109: 0.21 -2.82 0.87; O 151: -2.07 2.24 0.41; O 111: 2.61 -1.20 1.21; Ga 13: 0.42 0.11 3.25; O 167: -0.25 -0.99 -3.29; O 169: -1.65 1.73 -2.58; Ga 59: 3.12 0.67 1.49; O 96: 2.27 2.35 1.37; O 159: 1.96 -2.64 -1.50; O 129: 3.51 0.86 -0.45; O 143: -3.07 -0.73 2.35; O 161: -1.29 -3.37 -1.57", "nuclei": [{"nucleus": "²H of atom 174", "is": "a hydroxyl's H", "neighbours_(and_how_many_O_each_metal_has)": "nearest O at 0.995 and 1.69 Å; its O has Ga at 1.87 Å (4 O), Ga at 2.15 Å (5 O), In at 2.34 Å (6 O)", "C_Q_MHz": {"r²SCAN": 0.206, "LAK": 0.204, "HSE06": 0.206}, "η": {"r²SCAN": 0.06, "LAK": 0.06, "HSE06": 0.06}}, {"nucleus": "¹⁷O of atom 118", "is": "a hydroxyl's O", "neighbours_(and_how_many_O_each_metal_has)": "Ga at 1.87 Å (4 O), Ga at 2.15 Å (5 O), In at 2.34 Å (6 O); H at 0.995 Å", "from_the_defect_Å": 1.0, "in_the_perfect_film": "Ga at 1.81 Å (4 O), Ga at 1.92 Å (5 O), In at 2.15 Å (6 O)", "moved_from_there_Å": 0.26, "in_the_perfect_film_in_r²SCAN": {"C_Q_MHz": 5.16, "η": 0.52}, "C_Q_MHz": {"r²SCAN": 4.29, "LAK": -4.35, "HSE06": 4.37}, "η": {"r²SCAN": 0.9, "LAK": 0.97, "HSE06": 0.86}}, {"nucleus": "¹¹⁵In of atom 9", "is": "the most changed metal within 4 Å", "neighbours": "O at 2.03, 2.15, 2.16, 2.18, 2.32 and 2.34 Å; nearest metal Ga at 2.97 Å", "from_the_defect_Å": 2.87, "in_the_perfect_film": "O at 2.04, 2.15, 2.17, 2.19, 2.22 and 2.35 Å; nearest metal Ga at 2.99 Å", "moved_from_there_Å": 0.08, "in_the_perfect_film_in_r²SCAN": {"C_Q_MHz": -167, "η": 0.97}, "C_Q_MHz": {"r²SCAN": -225, "LAK": -223, "HSE06": -236}, "η": {"r²SCAN": 0.3, "LAK": 0.29, "HSE06": 0.29}}], "other_atoms_within_4_Å": {"columns": "the atom (and its neighbours), its distance from the defect in Å, C_Q in MHz in the perfect film in r²SCAN, the same here in r²SCAN, LAK and HSE06, and η here in r²SCAN", "rows": ["O 100 (InGaZn) 1.69 -3.93 -4.03 -3.83 -4.17 0.48", "Ga 31 (4 O) 2.25 -12.3 12.4 12.6 12.8 0.86", "Zn 68 (4 O) 2.41 -20.7 -19.7 -20.0 -20.4 0.70", "O 126 (Ga2Zn) 2.56 2.41 3.69 3.44 3.89 0.41", "Ga 22 (5 O) 2.72 9.0 15.9 16.2 16.5 0.82", "O 173 (In3) 2.74 5.39 5.76 5.33 6.01 0.40", "In 8 (6 O) 2.76 -109 127 125 134 0.49", "O 109 (InGa2) 2.96 4.93 4.88 4.42 5.18 0.37", "O 151 (InGa2Zn) 3.08 -1.55 -1.54 -1.44 -1.67 0.67", "O 111 (Ga3) 3.11 6.04 5.94 5.63 6.10 0.23", "Ga 13 (4 O) 3.28 11.1 10.4 10.5 10.7 0.54", "O 167 (InGa2, was InGa2Zn) 3.44 4.09 5.34 5.04 5.52 0.57", "O 169 (InGa2Zn) 3.51 2.19 1.58 1.54 -1.62 1.00", "Ga 59 (5 O) 3.52 -11.1 -11.3 -11.5 -11.8 0.25", "O 96 (In2GaZn) 3.54 2.62 2.60 -2.41 2.72 0.96", "O 159 (InGaZn) 3.61 5.35 5.01 4.68 5.21 0.36", "O 129 (InGa2) 3.64 -4.84 -4.87 -4.64 -4.97 0.58", "O 143 (Ga2Zn) 3.93 5.16 5.05 4.70 5.24 0.22", "O 161 (In2Ga) 3.94 5.88 5.94 5.42 6.20 0.13"]}, "run_times": ["r²SCAN ground state, with core levels and field gradients, in VASP, 2 runs (174 to 175 atoms): 579 to 1,000 s each on 16 vCPUs (AMD EPYC, Intel Xeon).", "LAK ground state, with core levels and field gradients, in VASP (175 atoms): 661 s on 16 vCPUs (AMD EPYC).", "HSE06 ground state, with core levels and field gradients, in VASP (175 atoms): 3,106 s on 16 vCPUs (Intel Xeon)."]}